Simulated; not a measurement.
{"formula": "SrNiSn", "space_group": "C2/m", "property": "optical response and colour of a metal", "method": {"name": "r²SCAN", "program": "dft", "known_error": "In our tests on 21 metals, its reflectance near 633 nm missed the measured one by 4 percentage points in the median, but by 19 to 28 in copper, TiN and AuAl₂, and in an earlier test by 38 in VN."}, "notes": ["The spectrum is that of independent particles, without local fields or spin–orbit coupling. The free electrons' damping isn't calculated, but taken as 0.1 eV. The transitions between bands are smeared by 0.1 eV, and their lifetimes, which would smooth peaks and dips, are left out.", "A reflectance is a flat surface's at normal incidence, and the colour is that of its mirror reflection in daylight. They and ε are means over polarisations. The film is free-standing and has that mean ε, and the sunlight is AM1.5G. The sphere is far smaller than the wavelength, and a value for a range is a mean over photon energy.", "The lowest plasmon is taken as the first energy at which ε₁ rises through zero with an ε₂ under 2, or under 5 if that zero is sharp. The strongest peak of energy loss can lie far higher. Over 8 eV ε₁ often grazes zero, so the plasmon can be many eV wide, and another zero could have counted. Its energy hasn't been tested against measurement."], "values": {"unscreened_plasma_energy_of_free_electrons_eV": 3.21, "least_unscreened_plasma_energy_over_polarisations_eV": 2.1, "polarisation_of_plasmon_and_onset": "in the direction in which the crystal conducts best", "lowest_plasmon_eV": 11.84, "interband_onset_eV": null, "reflectance_percent": {"450 nm": 37, "550 nm": 43, "633 nm": 49, "650 nm": 48}, "permittivity_at_633_nm": {"ε1": -1.6, "ε2": 12}, "interband_ε2": {"0.5 eV": 40, "0.75 eV": 35, "1 eV": 25, "1.25 eV": 18, "1.5 eV": 16, "2 eV": 12, "3 eV": 8.8, "5 eV": 5.4}, "plasmonic_quality_−ε1/ε2_at_633_nm": 0.13, "colour_CIELAB": {"L*": 72, "a*": 3, "b*": 7, "C*": 8}, "sunlight_absorbed_by_an_opaque_piece_percent": 48, "daylight_through_a_10_nm_film_percent": 41, "width_of_hyperbolic_range_eV": 0.0, "absorption_of_a_small_sphere_in_water_um2_per_um3": {"400 to 700 nm": 24, "700 to 1350 nm": 8.0}, "mean_interband_ε2_from_800_to_2500_nm": 26}, "structure": {"cell": {"a": 12.326, "b": 4.4, "c": 5.682, "beta": 101.77}, "sites": [["Sr", "4i", 0.1153, 0, 0.3189], ["Ni", "4i", 0.2075, 0, 0.8871], ["Sn", "4i", 0.3912, 0, 0.1813]], "relaxed_in": "r²SCAN", "starting_structure": "a calculated one from the Open Quantum Materials Database"}, "ground_state": {"method": "r²SCAN", "program": "dft", "energy_above_hull_meV_per_atom": 50, "magnetic_order": "none"}, "notes_on_the_results": {"notes": ["The free electrons' plasma energy is 3.21 eV (3.9 along b, 3.4 nearly perpendicular to the bc plane and 2.1 at 3° from c). The plasmon is given for light polarised in the direction in which the crystal conducts best. That polarisation's ε₁ first rises through zero at 2.64 eV, but with an ε₂ of 6.9 that is too damped to count as a plasmon. The lowest zero that is sharp, or has little loss, is the plasmon at 11.84 eV.", "For light polarised in the direction in which the crystal conducts best, the ε₂ of the transitions between bands is already over 1 at 0.3 eV, the lowest energy that is looked at, so no onset is given. A clear window, in which it stays under 1 just above the plasmon, is looked for only where the plasmon lies under 5 eV.", "At 633 nm, depending on the polarisation, the reflectance runs from 47 to 51%, a contrast of 3 points by the unrounded values.", "The absorption of a small sphere of it in water has no strong, clear peak between 0.5 and 5 eV, but rises to 70 μm² per μm³ by 5 eV. The sphere's plasmon needs ε₁ near −3.5 and a small ε₂.", "From 2.22 eV to 3.78 eV, ε₁ is negative for one polarisation and positive for another, and that is the widest of several such stretches. But to count as hyperbolic it has to be larger in size than ε₂ in both, and no such range is 0.05 eV wide. Within that stretch it comes nearest at 2.37 eV, where ε is −1.9 + 8.0i along b and 1.8 + 7.4i at 16° from c.", "The remaining notes are on the crystal's structure and ground state.", "Another structure of this formula, one from OQMD in space group P2_1/c, lies 10 meV per atom below the crystal."]}, "run_times": {"this_property": ["r²SCAN single point with independent-particle optics (6 atoms, 420 k-points, 63 empty bands, k·p interpolation between the k-points): 25 min on 4 vCPUs (AMD EPYC)."]}}